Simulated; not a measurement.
{"formula": "TlBiCu2Cl6", "space_group": "R-3", "property": "spin–orbit splittings at the band edges", "method": {"name": "r²SCAN with spin–orbit coupling", "program": "dft", "known_error": "In our tests on 11 semiconductors with no atom heavier than tellurium, r²SCAN's split-off energies were typically 5% under the measured ones (in Carrier and Wei, arXiv:cond-mat/0403409), while its gaps are usually too narrow, and its spin splittings have had only one test against measurement (Sakano et al., arXiv:1205.3005)."}, "notes": ["The bands, and so the gap, were made self-consistent with spin–orbit coupling, with no atom moved.", "The crystal has an inversion, which with time reversal keeps every level twofold, so no band's spins are split.", "Coordinates of k are in the reciprocal axes of the conventional cell.", "The remaining notes are on the crystal's structure and ground state.", "r²SCAN binds monovalent Cu in halides too weakly against divalent Cu and the metal, by 0.3 to 0.5 eV for each Cu atom in our tests against measurement. So it makes the real CuCl, CuBr and CuI unstable, and halides with less Cu too stable.", "r²SCAN+rVV10 puts Cu's and Ag's filled d levels too high, so such a compound's gap is typically 1 to 2 eV too narrow, and can close.", "With spin–orbit coupling a gap in r²SCAN+rVV10 is usually too narrow, so it needn't be nearer the real one than the gap without."], "values": {"r²SCAN_gap_without_the_coupling_eV": 2.19, "r²SCAN_gap_with_the_coupling_eV": 1.32, "valence_top_at": "zone-boundary point k = (0, 0.5, 1)", "conduction_bottom_at": "Γ", "valence_spin_splitting_meV": 0, "valence_spin_splitting_coefficient_α_eV_Å": 0, "conduction_spin_splitting_meV": 0, "conduction_spin_splitting_coefficient_α_eV_Å": 0}, "structure": {"cell": {"a": 7.038, "c": 19.577}, "sites": [["Tl", "3a", 0, 0, 0], ["Bi", "3b", 0, 0, 0.5], ["Cu", "6c", 0, 0, 0.24], ["Cl", "18f", 0.0039, 0.3715, 0.912]], "relaxed_in": "r²SCAN+rVV10", "starting_structure": "a calculated one from the Alexandria database"}, "ground_state": {"method": "r²SCAN+rVV10", "program": "dft", "energy_above_hull_meV_per_atom": 68, "magnetic_order": "none"}, "notes_on_the_results": {"notes": ["Without the coupling, neither edge is a threefold level that lies clear of the other bands, so no split-off energy is given."]}, "run_times": {"this_property": ["r²SCAN single point, 2 runs (10 atoms): 5 s (50 k-points) and 12 s (162 k-points) on 4 vCPUs (AMD EPYC).", "r²SCAN single point with band energies, 2 runs (10 atoms, 50 k-points): 9 s (bands at 41 k-points) and 11 s (bands at 10 k-points) on 4 vCPUs (AMD EPYC).", "r²SCAN+SOC single point with band energies (10 atoms, 50 k-points, with a search for the band edges over many further k-points): 6 s on 16 vCPUs (AMD EPYC).", "Together these used 4.1 vCPU-minutes."]}}